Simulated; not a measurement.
{"formula": "BaFe2Si2O7", "space_group": "P2_1/c", "property": "relaxed structure and formation energy", "method": {"name": "r²SCAN+U (U = 2.5 eV on Fe)", "program": "dft", "known_error": "On oxides and halides with a U in our tests, it missed measured formation enthalpies by 0.03 eV per atom and volumes by 1% on average. Its competing phases and elements may have used any of our builds. Put on one zero, their energies agreed within 0.13 meV per atom in nine of ten, but about one magnetic run in fifty ended in another state."}, "notes": ["A learned potential took the relaxation's first steps, and DFT finished it. No distortion of lower symmetry was looked for, except any that an order of spins or orbitals brings, so the crystal may be unstable against one.", "The hull is built from a list of measured and predicted phases of these elements, in the same method. Most of those were relaxed by a learned potential and then loosely by DFT, which in a few left the potential's cell as it was.", "The energies of the metals with a U, and of O₂, F₂ and Cl₂, each have a shift that is fitted to measured formation enthalpies.", "A label such as Fe1 counts that element's sites, in the structure's order.", "The formation energy is relative to bcc Ba, Fe's fitted energy, diamond Si and O₂'s fitted energy.", "Our list of phases has no other structure of this formula, so none was compared.", "The relaxed crystal is itself among the listed phases, one from the Materials Project.", "In our tests on oxides, the gap in r²SCAN with a U missed measured ones by 0.5 eV on average, and was about as often too wide as too narrow.", "r²SCAN+U can choose the wrong magnetic order, or give one to a crystal that really has none."], "caution": "Some of these results are doubtful; see the notes after them.", "values": {"formation_energy_eV_per_atom": -2.684, "energy_above_hull_meV_per_atom": 0, "band_gap_eV": 2.78, "gap_is_direct": false, "least_direct_gap_eV": 2.85, "density_g_per_cm3": 4.28, "volume_Å3_per_atom": 13.48, "magnetic_order": "ferrimagnetic", "kind_of_order_is_decided_in_this_method": true, "net_moment_μB_per_formula_unit": 0.0, "dimensions_of_bonding": 3, "is_polar": false, "nearest_neighbours_Å": {"Si–O": 1.6, "Fe–O": 1.98, "Ba–O": 2.62}, "neighbours": {"Ba": "9 O at 2.62 to 3.30 Å [1 more O at 3.43 Å]", "Fe1": "5 O (4 at 2.00 to 2.12 and 1 at 2.38 Å) [distorted FeO₅ trigonal bipyramid]", "Fe2": "4 O (1 at 1.98, 1 at 1.99 and 2 at 2.02 Å) [FeO₄, with angles of 93 to 146°]", "Si1 and Si2": "4 O at 1.60 to 1.67 Å [SiO₄ tetrahedron, angles 105 to 114°]", "O1": "2 Si at 1.66 and 1.67 Å (126° apart) and 1 Ba at 2.89 Å", "O2": "1 Si at 1.60 Å, 1 Fe at 2.06 Å (Si–O–Fe 115°) and 1 Ba at 2.62 Å", "O3 and O4": "1 Si at 1.62 to 1.63 Å, 1 Fe at 1.98 to 1.99 Å (Si–O–Fe 115 to 125°) and 2 Ba at 2.81 to 3.01 Å", "O5": "1 Si at 1.62 Å, 2 Fe at 2.04 and 2.38 Å and 1 Ba at 2.74 Å", "O6": "1 Si at 1.63 Å, 2 Fe at 2.02 and 2.12 Å and 1 Ba at 3.24 Å", "O7": "1 Si at 1.62 Å and 2 Fe at 2.00 and 2.02 Å"}, "shortest_distances_of_other_pairs_Å": {"Fe–Si": 2.83, "Si–Si": 2.97, "Fe–Fe": 3.26, "Ba–Si": 3.65, "Ba–Fe": 3.88}, "lowest_mixture_of_other_formulas": [{"formula": "Fe2SiO4", "space_group": "Pnma", "share_of_atoms": 0.583, "formation_energy_eV_per_atom": -2.203, "structure_is_from": "the Materials Project"}, {"formula": "BaSiO3", "space_group": "C2/c", "share_of_atoms": 0.417, "formation_energy_eV_per_atom": -3.331, "structure_is_from": "the Materials Project"}], "energy_above_that_mixture_meV_per_atom": -11}, "measured": ["Measured: density 4.15 g/cm³ (andremeyerite, single crystal, natural crystal, minor Mn and Mg)."], "structure": {"cell": {"a": 7.519, "b": 13.752, "c": 7.115, "beta": 118.43}, "sites": [["Ba", "4e", 0.0135, 0.1446, 0.207], ["Fe", "4e", 0.461, 0.0038, 0.2067], ["Fe", "4e", 0.4961, 0.7433, 0.3046], ["Si", "4e", 0.2235, 0.1076, 0.7967], ["Si", "4e", 0.2219, 0.6161, 0.8794], ["O", "4e", 0.0103, 0.6213, 0.9015], ["O", "4e", 0.2187, 0.5163, 0.7616], ["O", "4e", 0.2237, 0.7107, 0.7421], ["O", "4e", 0.2452, 0.1848, 0.9789], ["O", "4e", 0.2733, -0.0034, 0.8851], ["O", "4e", 0.3739, 0.1283, 0.6954], ["O", "4e", 0.4114, 0.6229, 0.1195]], "relaxed_in": "r²SCAN+U (U = 2.5 eV on Fe)", "before_relaxation": {"source": "a calculated one from the Materials Project", "space_group": "P2_1/c", "cell": {"a": 7.607, "b": 14.016, "c": 7.21, "beta": 118.26}, "sites": [["Ba", "4e", 0.0106, 0.1433, 0.206], ["Fe", "4e", 0.4622, 0.0017, 0.2117], ["Fe", "4e", 0.4979, 0.744, 0.3063], ["Si", "4e", 0.2233, 0.1093, 0.7983], ["Si", "4e", 0.2235, 0.6166, 0.8865], ["O", "4e", 0.0088, 0.6215, 0.9017], ["O", "4e", 0.2254, 0.5164, 0.774], ["O", "4e", 0.227, 0.7097, 0.7487], ["O", "4e", 0.2426, 0.1882, 0.9747], ["O", "4e", 0.2726, 0.0001, 0.8922], ["O", "4e", 0.3757, 0.1284, 0.6989], ["O", "4e", 0.4083, 0.6236, 0.1279]]}}, "notes_on_the_results": {"notes": ["Through its 9 O, Ba shares faces with 2 Ba, edges with 1 Fe and 3 Si, and corners with 7 Fe and 5 Si. Through its 5 O, Fe1 shares edges with 1 Fe and 1 Si, and corners with 4 Ba, 2 Fe (Fe–O–Fe 111 to 123°) and 3 Si. Through its 4 O, Fe2 shares an edge with 1 Ba, and corners with 3 Ba, 2 Fe (Fe–O–Fe 111 to 123°) and 4 Si. Through its 4 O, Si1 shares edges with 2 Ba and 1 Fe, and corners with 2 Ba, 3 Fe and 1 Si (Si–O–Si 126°). Through its 4 O, Si2 shares an edge with 1 Ba, and corners with 3 Ba, 4 Fe and 1 Si (Si–O–Si 126°).", "Its opposed Fe moments are equal, as in an antiferromagnet, and it counts as ferrimagnetic only because no symmetry relates their sites.", "Occupations of the d shells' natural orbitals, out of 1 for each spin, with U = 2.5 eV on Fe: Fe1, majority 1.00 × 2, 0.99 × 3 and minority 0.98, 0.11, 0.07, 0.06, 0.04; Fe2, majority 1.00 × 3, 0.99, 0.98 and minority 0.95, 0.14, 0.06, 0.05 × 2.", "The electrons with a U may settle in several states, and this is the lowest that a search found in this cell.", "The band gap runs from the top of the valence bands at the zone-boundary point k = (0.5, 0, 0) in the spin of the positive moments to the bottom of the conduction bands at Γ in the other. The least direct gap within one spin lies at Γ. Here k is in the reciprocal axes of the conventional cell."]}, "run_times": {"relaxation_and_ground_state": ["The learned potential PET-OMat, first guess at the structure, which DFT may not use (48 atoms): 17 s on 4 vCPUs (AMD EPYC).", "r²SCAN+U single point, 64 runs: from 11 s (48 atoms, 8 k-points, spin-polarised, light settings) to 3.1 min (96 atoms, 40 k-points, spin-polarised) on 16 vCPUs, summing to 40 min.", "r²SCAN+U search for the lowest filling of the orbitals, 2 runs (48 atoms, 4 k-points, spin-polarised, light settings): 1.7 to 7.5 min each on 4 vCPUs (Intel Xeon).", "r²SCAN+U relaxation (48 atoms, 18 k-points, spin-polarised, 6 steps): 78 s on 16 vCPUs (Intel Xeon).", "r²SCAN+U single point with band energies, 2 runs (48 atoms, 80 k-points, spin-polarised): 93 s (bands at 14 k-points) and 2.0 min (bands at 73 k-points) on 16 vCPUs (Intel Xeon).", "Together these used 13 vCPU-hours."]}}